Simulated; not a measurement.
{"formula": "Mg2C", "space_group": "Fm-3m", "property": "point defect", "of": {"defect": "interstitial Li"}, "method": {"name": "HSE06 supercell at one k-point, with the atoms held where r²SCAN left them after a search in PBEsol, and corrected for its size", "program": "VASP 6.6.1, with our DFT code for the band gap and the permittivities, and pydefect 0.10.1 for the correction", "known_error": "This sort of defect wasn't checked systematically, but donors' levels deeper than 0.1 eV were 0.3 eV from measured ones on average, and anion vacancies' 0.5 eV."}, "notes": ["Charges from +1 to −1 were calculated, in a supercell of 60 atoms whose images lie 10.1 Å apart. There, at one mean-value k-point, away from Γ, VASP relaxed four defect structures with PBEsol, and then, with r²SCAN, the best at each charge that the defect held. A relaxation stops, often at its first step in the second functional, once it is predicted to gain under 4 meV more in the first or 8 meV in the second, and that gain is counted. One that runs out of steps may have up to 50 meV left. The size correction (after Kumagai and Oba) uses a static permittivity of 15.1.", "Only the nearest neighbours are listed, so longer bonds may be left out.", "A shallow level's depth isn't the hybrid's own, since the model takes its mass and permittivity from the study in r²SCAN.", "The remaining notes are on the crystal's structure and ground state.", "The gap in r²SCAN is typically 20 to 30% too narrow, by our tests."], "caution": "Some of these results are doubtful; see the notes after them.", "structure": {"cell": {"a": 5.422}, "sites": [["Mg", "8c", 0.25, 0.25, 0.25], ["C", "4a", 0, 0, 0]], "relaxed_in": "r²SCAN", "starting_structure": "a calculated one from the Materials Cloud three-dimensional crystals database, as copied in the data set Massive Atomic Diversity"}, "values": {"host_band_gap_eV": 1.4, "stable_charges": [1, 0], "transition_levels": [{"charges": "+1/0", "above_valence_band_eV": 1.38, "below_conduction_band_eV": 0.02, "kind": "shallow donor"}]}, "ground_state": {"method": "r²SCAN", "program": "our DFT code", "energy_above_hull_meV_per_atom": 161, "magnetic_order": "none"}, "notes_on_the_results": {"notes": ["VASP then ran HSE06 on two of the defect's structures and on the perfect cell, with the atoms held. Those are the states that were stable in r²SCAN or might become so, and the hybrid hasn't tested any other charge. The valence-band top is the perfect cell's highest level, moved by r²SCAN's step from its k-point to the true top, and the gap of 1.4 eV is HSE06's by our DFT code.", "As the Fermi level rises through the gap, the defect's charge goes from +1 to 0. (+1/0) is shallow: no deeper state of its electron was found, and a hydrogen-like model with a calculated band mass of 0.27 free-electron masses binds it by roughly 0.016 eV. No negative state was found to be stable in the gap.", "Counting from the valence-band top, the study from r²SCAN's energies, in the same gap, has (+1/0) shallow, about 0.016 eV from the conduction-band bottom by a hydrogen-like model.", "At a charge of +1, it has 8 Mg at 2.45 Å and 6 C at 2.64 to 2.68 Å.", "In HSE06 some of the charge is in a band at a charge of 0, so that state is left out.", "These further numbers aren't settled. A state at a charge of 0 isn't counted, since some of the charge is in a band. If it is counted, then by HSE06's own states, at +1 and 0, (+1/0) lies 0.48 eV inside the conduction band. The energy of so spread an electron depends on the cell. At its one k-point, the perfect crystal's lowest empty level lies 0.81 eV above the conduction-band bottom, and the electron gains up to 0.16 eV by exchange with itself."]}, "run_times": {"this_property": ["Our DFT code, r²SCAN single point (3 atoms, 6×6×6 k-mesh): 4 s on 4 vCPUs (AMD EPYC).", "Our DFT code, HSE06 single point with band energies, 2 runs (3 atoms, 7×7×7 k-mesh): 7 s (bands at 1 k-point) and 10 s (bands at 3 k-points) on 16 vCPUs (AMD EPYC).", "Our DFT code, r²SCAN single point with band energies (3 atoms, 432 k-points, bands at 4 k-points): 4 s on 4 vCPUs (AMD EPYC).", "Our DFT code, r²SCAN DFPT Γ-point phonons, permittivity and Born charges with their ground state (3 atoms, 7×7×7 k-mesh, further k-points of its own for the field's response): 9 s on 4 vCPUs (AMD EPYC).", "pydefect, finite-size charge corrections, 5 runs: 2 s each on 4 vCPUs, summing to 10 s.", "Its runs, timed or not, include those on the perfect crystal, and the semilocal search for the defect's structures."]}}